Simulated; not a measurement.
{"title": "Diffusion of B through NiSi₂, as an interstitial", "series": ["B in silicides, between the sites", "Light impurities in NiSi₂, between the sites"], "method": "Plane-wave PAW DFT in VASP 6.6.1, in a neutral periodic cell of the ideal crystal, of fixed size, with no spin–orbit coupling. The supercells have no spin, though PBEsol tested the guest's main structures for a moment. The learned potentials PET-MAD-S 1.6 and PET-OMat-S 1.0 proposed structures and shaped the optimiser's steps, and give none of the values. r²SCAN relaxed them with quicker settings: a coarse 2×2×2 k-mesh, a smearing of 0.2 eV, a cutoff of 400 eV, and softer PAW datasets, some with fewer semicore shells. Those also gave the guest's force constants, by central differences with the host held still. Its final energies are single points at 500 eV, with the recommended or harder datasets, on a 4×4×4 mesh in the coarse mesh's density (Harris's energy), extrapolated from a smearing of 0.1 eV to none. For those each structure was given any symmetry that it had within 0.1 Å, and stretched to those datasets' lattice, which was relaxed at 800 eV. r²SCAN+rVV10, PBEsol and RPBE gave single points at those structures on the coarse mesh, stretched to each one's own lattice (for r²SCAN+rVV10 only to first order, by the pressure), and take r²SCAN's correction for the mesh and its force constants. Each relaxed its own gases and elements.", "search": "Between them the potentials found 17 forms and tried 140 paths. r²SCAN's runs on those that could matter numbered 26 for single points, 8 for relaxations and 12 for searches for saddles. Each new saddle that converged was followed down to its ends. Twenty random cases were searched again, harder and from another seed but with the same potentials. They gave no path that was over 0.02 eV (1%) lower. The guest may push out a host atom that stays near, but the crystal has no other defect. In a real film, grain boundaries are often much faster than the lattice.", "definitions": "A migration barrier is the highest saddle of the lowest path found on which the guest can travel without end in those directions, over its lowest form. Directions are on the conventional cell's three axes. The diffusivity is a lone interstitial's, from harmonic transition-state theory for each hop found, summed over the crystal's network of them. It counts only the guest's own vibrations, and leaves out the host's, tunnelling, recrossing, expansion, melting and changes of phase. The theory fails where a barrier is under a few kT, and an error of 0.1 eV is 0.75 decades at 400 °C. The activation energy and D₀ are those of the tangent to ln D against 1/kT. The permeability is the interstitials' steady flux times a film's thickness, with 1 bar of each named gas on one side and no guest on the other. It assumes a dilute solution, surfaces in equilibrium with the gases, and that no compound of the guest forms, so under a reactive gas it's only a coefficient, to be scaled down to the guest's real activity. A relaxation volume is the defect's swelling of the crystal at a fixed shape: the rise in the cell's pressure times its volume, over the bulk modulus for an even scaling of the perfect crystal. A free crystal's can differ much where the crystal is anisotropic or its atoms shift under pressure, and a small one even in sign. The strain energy is roughly what the even swelling would release, and hasn't been taken off.", "known_errors": "The main method was set against measurements of B, C, N or O in compounds: 1 of its activation energies was off by 8% (0.17 eV too high). That had too few cases for a verdict. Any other quantity here is unchecked. In tests, a still finer mesh moved barriers by up to 0.04 eV (3%) in eight cases, harder datasets at 600 eV by up to 0.01 eV (1%) in six, and a self-consistent density by as much in five. The fine mesh's own correction can be 0.2 eV (about 10%), so the path that the coarse one chose may not be quite the lowest. The cell's size wasn't tested. Relaxation volumes come from the coarse mesh, and were up to 12% off for five interstitials, and probably about 20% for copper's vacancy, though one doubtful test gave 50%. A hop that seemed to lie well under the highest had only one single point, which can miss its top.", "doubts": ["Some of these results are doubtful; see the notes after them."], "host": {"name": "NiSi₂", "structure": "fluorite", "space_group": "Fm-3m (225)", "r²SCAN lattice constants, Å": [5.385, 5.385, 5.385], "r²SCAN bulk modulus, under a uniform stretch with no relaxation, GPa": 159, "supercell": "192 sites, about 15 Å or more from their images", "formation energy, eV per atom": {"r²SCAN": -0.35, "r²SCAN+rVV10": -0.36, "PBEsol": -0.45, "RPBE": -0.31}, "r²SCAN mean Bader charges, e": {"Ni": -1.01, "Si": 0.51}}, "traps": "In r²SCAN, the Ni vacancy binds this guest by 2.79 eV. In r²SCAN, the Si vacancy binds this guest by 2.58 eV. With vacancies in equilibrium, r²SCAN has at most about 10^-18 of the guests as interstitials at 400 °C. So a measured diffusivity would be that much lower, unless the guest moves faster with vacancies, which wasn't calculated. Such traps lower the effective diffusivity, but not the steady permeation by interstitials.", "values": {"migration barrier in all three dimensions, eV": {"static": {"r²SCAN": 0.13, "r²SCAN+rVV10": 0.12, "PBEsol": 0.24, "RPBE": 0.13}, "with zero-point energies": {"r²SCAN": 0.11, "r²SCAN+rVV10": 0.11, "PBEsol": 0.23, "RPBE": 0.13}}, "agreement": "r²SCAN, r²SCAN+rVV10, PBEsol and RPBE put the lowest static barrier from 0.12 to 0.24 eV, a spread of 92% of r²SCAN's value. Only r²SCAN is at its own minimum and saddle, which may explain part of that.", "diffusivity": {"log₁₀ D, with D in m²/s": {"100 °C": {"r²SCAN": -8.4, "r²SCAN+rVV10": -8.3, "PBEsol": -9.7, "RPBE": -8.6}, "400 °C": {"r²SCAN": -7.8, "r²SCAN+rVV10": -7.7, "PBEsol": -8.2, "RPBE": -7.9}, "800 °C": {"r²SCAN": -7.5, "r²SCAN+rVV10": -7.4, "PBEsol": -7.6, "RPBE": -7.5}}, "activation energy at 400 °C, eV": {"r²SCAN": 0.1, "r²SCAN+rVV10": 0.1, "PBEsol": 0.22, "RPBE": 0.12}, "log₁₀ D₀ at 400 °C, with D₀ in m²/s": {"r²SCAN": -7.0, "r²SCAN+rVV10": -7.0, "PBEsol": -6.5, "RPBE": -7.0}}, "log₁₀ of the permeability, in atoms m⁻¹ s⁻¹": {"under B₂H₆ and H₂": {"100 °C": {"r²SCAN": -23.4, "r²SCAN+rVV10": -22.6, "PBEsol": -18.6, "RPBE": -16.2}, "400 °C": {"r²SCAN": -0.4, "r²SCAN+rVV10": 0.0, "PBEsol": 2.3, "RPBE": 3.5}, "800 °C": {"r²SCAN": 10.4, "r²SCAN+rVV10": 10.7, "PBEsol": 12.1, "RPBE": 12.8}}}}, "the lowest form, in r²SCAN": {"form": "The guest lies 0.76 Å from the nearest site, which is one of Ni. Site with no atom of its own within 0.7 Å: Ni (0.8 Å from the guest). An atom of Ni (1.9 Å from the guest) lies off the sites, or shares one.", "guest's nearest atoms' distances, Å": {"Ni": [1.9], "Si": [2.06, 2.06, 2.06, 2.06]}, "guest's Bader charge, e": -1.46, "guest's Bader volume, Å³": 12.6, "quanta of the guest's vibrations, meV": [65, 65, 78], "relaxation volume, Å³": 17.8, "strain energy of the fixed cell, eV": 0.06, "atoms around the guest (x y z from it, Å)": "Ni 0.00 -1.90 0.00; Si -1.37 0.70 1.37; Si 1.37 0.70 1.37; Si -1.37 0.70 -1.37; Si 1.37 0.70 -1.37; Si -1.51 -2.23 1.51; Si 1.51 -2.23 1.51; Si -1.51 -2.23 -1.51; Si 1.51 -2.23 -1.51; Ni 0.00 2.00 2.75; Ni -2.75 2.00 0.00; Ni 2.75 2.00 0.00; Ni 0.00 2.00 -2.75"}, "the highest saddle for travel in all three dimensions, in r²SCAN": {"on a hop in which": "the guest moves 1.16 Å", "form": "The guest lies 1.05 Å from the nearest site, which is one of Si. Site with no atom of its own within 0.7 Å: Si (1.0 Å from the guest). An atom of Si (1.8 Å from the guest) lies off the sites, or shares one.", "guest's nearest atoms' distances, Å": {"Si": [1.84, 2.02, 2.11], "Ni": [1.9]}, "guest's Bader charge, e": -1.36, "guest's Bader volume, Å³": 12.3, "quanta of the guest's vibrations across the path, meV": [51, 111], "relaxation volume, Å³": 14.9, "strain energy of the fixed cell, eV": 0.04, "atoms around the guest (x y z from it, Å)": "Si -0.41 1.11 -1.41; Ni 1.55 -0.85 0.70; Si -0.01 0.55 1.95; Si -0.10 -1.97 -0.75; Ni -1.41 1.92 0.51; Si 2.60 0.62 -0.81; Ni -1.50 -0.70 -2.33; Si 0.01 -2.14 1.96; Si -2.84 0.64 -0.90; Si -2.73 0.59 1.87; Ni 1.38 2.06 -2.29; Si 2.73 0.63 1.93"}, "path": {"about": "These hops can be repeated without end, with any steps between forms that differ by under 0.35 Å, which are taken to have no barrier and aren't listed. Energies here are r²SCAN's with the quicker settings, which can be 0.1 eV or more off, over form A, which is the lowest. A form with no energy wasn't fully relaxed in DFT, and its shape may be a learned potential's.", "forms": {"A": {"energy, eV": 0.0, "form": "The guest lies 0.76 Å from the nearest site, which is one of Ni. Site with no atom of its own within 0.7 Å: Ni (0.8 Å from the guest). An atom of Ni (1.9 Å from the guest) lies off the sites, or shares one.", "guest's nearest atoms' distances, Å": {"Ni": [1.9], "Si": [2.06, 2.06, 2.06, 2.06]}}, "B": {"energy, eV": 0.02, "form": "The guest lies 0.96 Å from the nearest site, which is one of Si. Site with no atom of its own within 0.7 Å: Si (1.0 Å from the guest). An atom of Si (1.8 Å from the guest) lies off the sites, or shares one.", "guest's nearest atoms' distances, Å": {"Ni": [1.82], "Si": [1.84, 2.2, 2.2, 2.2]}}, "C": {"energy, eV": 0.06, "form": "The guest lies 1.43 Å from the nearest site, which is one of Si.", "guest's nearest atoms' distances, Å": {"Si": [1.88, 1.94, 2.07], "Ni": [2.08, 2.21]}}}, "hops": [{"from": "B", "to": "C", "in which": "the guest moves 1.16 Å", "top, eV": 0.1}, {"from": "C", "to": "B", "in which": "the guest moves 1.16 Å", "top, eV": 0.1}]}, "notes_on_the_results": {"doubts": ["With zero-point energies the barrier is under 2 kT at 400 °C, so the diffusivities are only rough."]}, "run_times": ["a perfect crystal, relaxed in r²SCAN in VASP, 5 runs (1 to 12 atoms): 63 to 417 s each on 32 vCPUs (AMD EPYC, Intel Xeon).", "a perfect crystal, relaxed in PBEsol in VASP, 4 runs (1 to 12 atoms): 35 to 209 s each on 32 vCPUs (AMD EPYC, Intel Xeon).", "a perfect crystal, relaxed in RPBE in VASP, 4 runs (1 to 12 atoms): 33 to 324 s each on 32 vCPUs (AMD EPYC, Intel Xeon).", "a perfect crystal, relaxed in r²SCAN+rVV10 in VASP, 4 runs (1 to 12 atoms): 77 to 400 s each on 32 vCPUs (AMD EPYC, Intel Xeon).", "a reference gas, relaxed in r²SCAN in VASP, with its vibrations, 2 runs (2 to 8 atoms): 197 to 926 s each on 16 vCPUs (AMD EPYC).", "a reference gas, relaxed in PBEsol in VASP, with its vibrations, 2 runs (2 to 8 atoms): 195 to 347 s each on 16 vCPUs (AMD EPYC).", "a reference gas, relaxed in RPBE in VASP, with its vibrations, 2 runs (2 to 8 atoms): 90 to 338 s each on 16 vCPUs (AMD EPYC).", "a reference gas, relaxed in r²SCAN+rVV10 in VASP, with its vibrations, 2 runs (2 to 8 atoms): 550 to 2,376 s each on 16 vCPUs (AMD EPYC).", "single points in r²SCAN and r²SCAN+rVV10 in VASP, with Bader charges by critic2, and r²SCAN's levels on the fine mesh, 9 runs (192 to 193 atoms): 4,833 to 20,657 s each on 32 vCPUs (AMD EPYC, Intel Xeon).", "a PBEsol single point in VASP, on the coarse mesh, 9 runs (192 to 193 atoms): 1,613 to 3,871 s each on 16 vCPUs (AMD EPYC, Intel Xeon).", "a RPBE single point in VASP, on the coarse mesh, 9 runs (192 to 193 atoms): 2,391 to 5,220 s each on 16 vCPUs (AMD EPYC, Intel Xeon).", "a search with a learned potential, with no result as it ran out of memory: 36 s on 8 vCPUs (AMD EPYC).", "a search for forms and paths with the learned potential PET-MAD-S 1.6, which only proposes structures (193 atoms): 5,295 s on 32 vCPUs (AMD EPYC).", "a search for forms and paths with the learned potential PET-OMat-S 1.0, which only proposes structures (193 atoms): 6,501 s on 8 vCPUs (AMD EPYC).", "the choice of the next runs, with any further paths from the learned potential PET-MAD-S 1.6, 9 runs: 3 to 363 s each on 4 vCPUs (AMD EPYC, Intel Xeon).", "a r²SCAN single point in VASP, to screen a proposed structure, 26 runs (193 atoms): 1,475 to 3,666 s each on 16 vCPUs (AMD EPYC, Intel Xeon).", "a r²SCAN relaxation in VASP, with the guest's force constants, 8 runs (193 atoms): 5,558 to 16,019 s each on 32 vCPUs (AMD EPYC, Intel Xeon).", "a r²SCAN search for a saddle in VASP, with the guest's force constants and a descent to its ends, 9 runs (193 atoms): 5,501 to 17,852 s each on 32 vCPUs (AMD EPYC, Intel Xeon).", "a r²SCAN search for a saddle in VASP, from an elastic band, with the guest's force constants and a descent to its ends, 3 runs (193 atoms): 22,327 to 40,921 s each on 32 vCPUs (AMD EPYC).", "the choice of the next runs, with any further paths from the learned potential PET-MAD-S 1.6, 3 runs: 3 to 4 s each on 16 vCPUs (Intel Xeon 6975P-C).", "PBEsol single points in VASP, with and without spin, 2 runs (193 atoms): 3,915 to 4,582 s each on 16 vCPUs (Intel Xeon)."]}